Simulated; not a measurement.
{"formula": "WMo3S8", "space_group": "P-6m2", "property": "spontaneous polarisation and its reversal", "method": {"name": "the symmetry of the structure as r²SCAN+rVV10 relaxed it, within 0.03 Å", "program": "our DFT code", "known_error": "A shallow polar well can be lost in this method, as that of SbSI, a real ferroelectric, was in our tests."}, "notes": ["The values leave out spin–orbit coupling."], "caution": "The crystal's structure or ground state is in some doubt; see the notes after the results.", "structure": {"cell": {"a": 3.172, "c": 24.897}, "sites": [["W", "1a", 0, 0, 0], ["Mo", "1b", 0, 0, 0.5], ["Mo", "2h", "1/3", "2/3", 0.2503], ["S", "2g", 0, 0, 0.1878], ["S", "2g", 0, 0, 0.3128], ["S", "2h", "1/3", "2/3", 0.0627], ["S", "2h", "1/3", "2/3", 0.4375]], "relaxed_in": "r²SCAN+rVV10", "starting_structure": "a calculated one from the Alexandria database"}, "values": {"spontaneous_polarisation_μC_per_cm2": 0}, "ground_state": {"method": "r²SCAN+rVV10", "program": "our DFT code", "energy_above_hull_meV_per_atom": 0, "magnetic_order": "none"}, "repeats": [{"of": "a switching path", "report": ["Spontaneous polarisation, by VASP with r²SCAN+rVV10, on the crystal relaxed again in that code: none, since the relaxed crystal isn't polar, and so has nothing to reverse."], "run_times": {"this_calculation": ["VASP, r²SCAN+rVV10 single point (12 atoms, 36 k-points, light settings): 75 s on 4 vCPUs (Intel Xeon).", "The learned potential PET-OMat, finite-difference Hessian to precondition DFT's relaxation, 2 runs (12 atoms): 8 s each on 4 vCPUs (Intel Xeon).", "VASP, r²SCAN+rVV10 relaxation, 2 runs (12 atoms, 3 steps): 3.2 min (36 k-points) and 3.5 min (200 k-points) on 16 vCPUs (AMD EPYC).", "Together these used 1.9 vCPU-hours."]}}], "notes_on_the_results": {"notes": ["The polar starting structure relaxes into one that isn't polar, and so has nothing to reverse.", "The remaining notes are on the crystal's structure and ground state.", "The crystal's relaxation began in space group P3m1 with 12 atoms in the primitive cell, and ended within 0.03 Å of the higher symmetry of space group P-6m2.", "At its size, the gap in r²SCAN+rVV10 is typically 20 to 40% too narrow, by our tests, and can be under half the real one."]}}